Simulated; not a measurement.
{"formula": "BaPd3Zn9", "space_group": "C2/m", "property": "optical response and colour of a metal", "method": {"name": "r²SCAN", "program": "dft", "known_error": "In our tests on 21 metals, its reflectance near 633 nm missed the measured one by 4 percentage points in the median, but by 19 to 28 in copper, TiN and AuAl₂, and in an earlier test by 38 in VN."}, "notes": ["The spectrum is that of independent particles, without local fields or spin–orbit coupling. The free electrons' damping isn't calculated, but taken as 0.1 eV. The transitions between bands are smeared by 0.1 eV, and their lifetimes, which would smooth peaks and dips, are left out.", "A reflectance is a flat surface's at normal incidence, and the colour is that of its mirror reflection in daylight. They and ε are means over polarisations. The film is free-standing and has that mean ε, and the sunlight is AM1.5G. The sphere is far smaller than the wavelength, and a value for a range is a mean over photon energy.", "The lowest plasmon is taken as the first energy at which ε₁ rises through zero with an ε₂ under 2, or under 5 if that zero is sharp. The strongest peak of energy loss can lie far higher. Over 8 eV ε₁ often grazes zero, so the plasmon can be many eV wide, and another zero could have counted. Its energy hasn't been tested against measurement."], "structure": {"cell": {"a": 5.257, "b": 12.728, "c": 6.962, "beta": 110.62}, "sites": [["Ba", "2a", 0, 0, 0], ["Pd", "2c", 0, 0, 0.5], ["Pd", "4e", 0.25, 0.25, 0], ["Zn", "2d", 0, 0.5, 0.5], ["Zn", "8j", 0.1147, 0.3782, 0.2432], ["Zn", "8j", 0.1551, 0.1804, 0.352]], "relaxed_in": "r²SCAN", "starting_structure": "a calculated one from the Alexandria database"}, "values": {"unscreened_plasma_energy_of_free_electrons_eV": 4.44, "least_unscreened_plasma_energy_over_polarisations_eV": 4.24, "polarisation_of_plasmon_and_onset": "none, as they are those of the mean ε", "lowest_plasmon_eV": 10.88, "interband_onset_eV": null, "reflectance_percent": {"450 nm": 56, "550 nm": 64, "633 nm": 68, "650 nm": 69}, "permittivity_at_633_nm": {"ε1": -11, "ε2": 14}, "interband_ε2": {"0.5 eV": 128, "0.75 eV": 84, "1 eV": 45, "1.25 eV": 26, "1.5 eV": 18, "2 eV": 14, "3 eV": 9.4, "5 eV": 5.4}, "plasmonic_quality_−ε1/ε2_at_633_nm": 0.79, "colour_CIELAB": {"L*": 84, "a*": 1, "b*": 7, "C*": 7}, "sunlight_absorbed_by_an_opaque_piece_percent": 29, "daylight_through_a_10_nm_film_percent": 30, "width_of_hyperbolic_range_eV": 0.0, "absorption_of_a_small_sphere_in_water_um2_per_um3": {"400 to 700 nm": 21, "700 to 1350 nm": 3.7}, "mean_interband_ε2_from_800_to_2500_nm": 54}, "ground_state": {"method": "r²SCAN", "program": "dft", "energy_above_hull_meV_per_atom": 100, "magnetic_order": "none"}, "notes_on_the_results": {"notes": ["The free electrons' plasma energy is 4.44 eV (4.5 at 3° from c, 4.5 along b and 4.2 nearly perpendicular to the bc plane). With the transitions between bands, the lowest plasmon lies at 10.88 eV, where the mean ε₁ rises through zero and ε₂, with the free electrons' part, is 1.4.", "The mean ε₂ of the transitions between bands is already over 1 at 0.3 eV, the lowest energy that is looked at, so no onset is given. A clear window, in which it stays under 1 just above the plasmon, is looked for only where the plasmon lies under 5 eV.", "At 633 nm, by axis, ε is −14 + 12i along b, −14 + 15i along c and −6.6 + 16i perpendicular to the bc plane. Depending on the polarisation, the reflectance runs from 60 to 73%, a contrast of 13 points.", "The absorption of a small sphere of it in water has no strong, clear peak between 0.5 and 5 eV, but rises to 98 μm² per μm³ by 5 eV. The sphere's plasmon needs ε₁ near −3.5 and a small ε₂."]}, "run_times": {"this_property": ["r²SCAN single point with independent-particle optics (13 atoms, 324 k-points, 172 bands, k·p interpolation between the k-points): 2.0 min on 16 vCPUs (Intel Xeon)."]}}